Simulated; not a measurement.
{"material": "amorphous Si₈₈La₁₂ oxynitride with 75% N", "family": "silicate glasses and oxynitrides", "design": {"base": "Si", "second": "La", "second_percent": 12, "third": null, "third_percent": 0, "fourth": null, "fourth_percent": 0, "nitrogen": 75}, "nominal_atomic_percent": {"La": 4.98, "N": 43.89, "O": 14.63, "Si": 36.5}, "method": "One cell of this glass, which learned potentials quenched from the melt and DFT then relaxed. One cell's values scatter about the glass's. Springs kept the hot anions from pairing. So fast a quench leaves more disorder than a real glass has, and the composition may really crystallise or unmix. VASP then calculated the cells in r²SCAN+rVV10 at one k-point, without spin. A cell counts as relaxed if no force is over 0.15 eV/Å. A learned potential proposes how the ions follow a strain or a field, and directions in which it slides are pinned. That can leave one cell's modulus a fifth too high. The moduli are Voigt's averages, an upper bound. Neighbours are counted within 1.32 times the cation's usual distance to its three nearest anions, and their means are over the cations. The mean bond length averages each kind of bond's median. The formation energy is from the elements' crystals and molecules, whose runs had their own cutoff and k-meshes, with no correction. The electrons' responses are plain r²SCAN's. The spectrum is of independent electrons on a finer mesh, with the empty bands raised by HSE06's shift. Tauc's line is fitted where α is 30,000 to 200,000 per cm, and no gap is given where it ends well below the cells' lowest transitions. The index is at 633 nm, from ε∞ in a finite field, with that spectrum's dispersion.", "check_against_measurements": {"summary": "Against measurements on dense films and bulk glasses of oxides and oxynitrides, this method's mean error, and its root-mean-square error in a change, were: density 1% low and 5% (45 cases); Young's modulus 18% low and 21% (29 cases); index 1% high and 3% (34 cases); dielectric constant κ 3% low and 37% (76 cases); Tauc gap 13% low and 23% (31 cases, and 1 with no value). Over amorphous materials of all sorts, they were 1% high and 2% for 50 bond lengths, and 1% high and 13% for 53 coordination numbers. No formation energy or thermal conductivity was compared.", "properties": {"density": {"bar": "met", "least_change_taken_as_resolved": "12%"}, "Young's modulus": {"bar": "missed, with an error in a change of 21% (23% among films), against a bar of 11% and 64% for predicting no change", "least_change_taken_as_resolved": "26%"}, "refractive index": {"bar": "missed, with an error in a change of 4.1% among films, against a bar of 3.5% and 19% for predicting no change", "least_change_taken_as_resolved": "7%"}, "dielectric constant κ": {"bar": "missed, with an error in a change of 37% (45% among films), against a bar of 15% and 90% for predicting no change", "least_change_taken_as_resolved": "45%"}, "Tauc gap": {"bar": "missed, with an error in a change of 23%, against a bar of 9% and 39% for predicting no change", "least_change_taken_as_resolved": "26%"}, "mean bond length": {"bar": "missed, with an error in a change of 2.7% among films, against a bar of 2% and 22% for predicting no change", "least_change_taken_as_resolved": "4%"}, "mean coordination number": {"bar": "missed, with an error in a change of 13% (15% among films), against a bar of 10% and 69% for predicting no change", "least_change_taken_as_resolved": "17%"}}}, "atoms_in_the_cell": {"La": 5, "N": 43, "O": 15, "Si": 36}, "density_g_per_cm3": 3.614, "youngs_modulus_gpa": 182.248, "mean_coordination": 4.488, "mean_bond_length_angstrom": 1.91, "formation_energy_ev_per_atom": -1.6, "bulk_modulus_gpa": 129.488, "shear_modulus_gpa": 72.011, "failures": [], "structure_from_the_learned_potential": {"cubic_cell_side_angstrom": 10.543, "positions_angstrom": {"La": [[2.564, 7.847, 8.631], [2.403, 8.629, 2.037], [10.175, 0.122, 4.509], [7.732, 7.387, 9.928], [3.122, 4.826, 3.699]], "N": [[8.312, 4.361, 0.681], [7.122, 5.586, 3.1], [0.56, 0.633, 8.87], [6.071, 10.287, 9.788], [9.782, 4.95, 3.143], [8.52, 4.63, 5.628], [10.336, 3.152, 7.28], [3.353, 4.261, 0.978], [8.471, 0.951, 8.418], [6.244, 10.24, 7.23], [1.631, 6.175, 2.26], [6.652, 9.287, 4.699], [4.667, 8.262, 6.276], [1.495, 4.389, 5.435], [2.534, 5.579, 7.788], [8.797, 9.542, 10.206], [3.549, 10.216, 9.565], [2.416, 6.876, 5.353], [9.957, 2.602, 4.737], [4.624, 6.883, 3.598], [8.857, 5.406, 8.629], [6.254, 0.701, 2.723], [4.879, 0.963, 5.2], [9.868, 2.263, 1.967], [2.117, 1.765, 5.48], [0.105, 8.236, 8.709], [3.138, 6.608, 10.542], [1.461, 0.522, 2.896], [2.103, 1.754, 0.513], [2.988, 9.11, 4.327], [7.645, 1.573, 0.428], [0.351, 5.255, 0.326], [4.803, 1.661, 0.508], [0.458, 8.416, 3.654], [9.823, 2.926, 9.844], [4.173, 3.146, 7.07], [5.832, 5.923, 1.008], [1.476, 3.064, 2.935], [8.786, 9.054, 6.591], [3.889, 2.219, 2.997], [10.51, 6.383, 6.673], [8.663, 7.264, 4.356], [8.712, 9.68, 2.951]], "O": [[5.668, 7.334, 8.659], [7.22, 2.503, 4.155], [7.086, 7.054, 6.401], [4.727, 4.694, 9.267], [6.626, 8.293, 2.178], [1.19, 9.677, 0.093], [6.926, 3.031, 6.668], [0.88, 8.915, 6.26], [5.157, 3.59, 4.683], [6.201, 3.298, 1.904], [8.349, 1.085, 5.879], [3.803, 0.506, 7.406], [9.522, 7.217, 1.721], [5.167, 5.385, 6.808], [4.393, 9.544, 1.528]], "Si": [[10.377, 9.647, 9.582], [1.581, 5.76, 6.352], [3.537, 2.538, 1.258], [6.963, 4.718, 1.645], [3.678, 1.668, 6.273], [6.281, 1.746, 1.382], [5.573, 1.956, 3.913], [4.998, 10.485, 8.426], [9.557, 4.622, 9.939], [5.645, 7.068, 7.091], [7.761, 0.292, 9.871], [8.176, 2.796, 5.449], [10.229, 8.084, 7.099], [3.878, 4.632, 7.88], [3.862, 7.75, 4.821], [0.967, 1.755, 1.827], [4.397, 5.443, 0.145], [10.531, 5.904, 1.921], [1.578, 8.322, 4.869], [7.95, 0.061, 7.077], [2.395, 1.701, 3.725], [9.974, 1.945, 8.495], [4.684, 10.489, 0.321], [1.967, 0.478, 9.906], [7.024, 9.724, 3.041], [7.781, 8.181, 5.452], [8.873, 2.692, 0.675], [5.445, 9.909, 5.732], [10.343, 3.359, 3.269], [0.742, 2.976, 5.836], [9.444, 8.172, 3.093], [5.969, 6.83, 2.611], [5.574, 3.754, 6.237], [8.496, 5.561, 4.165], [2.044, 5.487, 0.746], [9.452, 4.986, 7.077]]}}, "structure_relaxed_by_dft": {"cubic_cell_side_angstrom": 10.539, "positions_angstrom": {"La": [[2.559, 7.866, 8.624], [2.402, 8.636, 2.061], [10.188, 0.135, 4.523], [7.729, 7.388, 9.956], [3.142, 4.814, 3.697]], "N": [[8.302, 4.355, 0.681], [7.107, 5.589, 3.096], [0.55, 0.626, 8.866], [6.062, 10.261, 9.773], [9.764, 4.939, 3.132], [8.527, 4.631, 5.622], [10.327, 3.147, 7.277], [3.352, 4.271, 0.974], [8.464, 0.941, 8.415], [6.24, 10.264, 7.209], [1.629, 6.174, 2.261], [6.633, 9.276, 4.697], [4.681, 8.233, 6.296], [1.522, 4.377, 5.448], [2.545, 5.582, 7.789], [8.787, 9.546, 10.227], [3.537, 10.265, 9.545], [2.421, 6.865, 5.342], [9.951, 2.607, 4.74], [4.605, 6.901, 3.574], [8.849, 5.402, 8.624], [6.245, 0.705, 2.721], [4.881, 0.974, 5.191], [9.869, 2.259, 1.955], [2.111, 1.758, 5.473], [0.072, 8.227, 8.716], [3.136, 6.612, 10.526], [1.482, 0.514, 2.875], [2.1, 1.766, 0.502], [3.003, 9.129, 4.382], [7.629, 1.57, 0.422], [0.342, 5.271, 0.316], [4.802, 1.661, 0.511], [0.46, 8.431, 3.692], [9.8, 2.923, 9.834], [4.172, 3.115, 7.079], [5.824, 5.928, 1.0], [1.471, 3.055, 2.945], [8.789, 9.067, 6.567], [3.892, 2.24, 2.999], [10.514, 6.38, 6.667], [8.654, 7.26, 4.35], [8.712, 9.684, 2.98]], "O": [[5.692, 7.287, 8.675], [7.228, 2.512, 4.141], [7.1, 7.047, 6.411], [4.731, 4.668, 9.267], [6.636, 8.295, 2.171], [1.191, 9.664, 0.089], [6.941, 3.029, 6.668], [0.905, 8.909, 6.299], [5.162, 3.596, 4.692], [6.192, 3.304, 1.907], [8.359, 1.098, 5.871], [3.782, 0.427, 7.341], [9.533, 7.228, 1.735], [5.173, 5.365, 6.808], [4.379, 9.519, 1.488]], "Si": [[10.356, 9.638, 9.584], [1.591, 5.753, 6.353], [3.541, 2.546, 1.247], [6.955, 4.723, 1.639], [3.668, 1.642, 6.26], [6.273, 1.751, 1.379], [5.575, 1.964, 3.91], [4.997, 10.491, 8.402], [9.548, 4.619, 9.935], [5.654, 7.044, 7.099], [7.742, 0.286, 9.864], [8.185, 2.802, 5.439], [10.217, 8.074, 7.102], [3.872, 4.61, 7.886], [3.872, 7.747, 4.832], [0.972, 1.756, 1.82], [4.395, 5.449, 0.133], [10.528, 5.9, 1.925], [1.592, 8.325, 4.898], [7.943, 0.068, 7.064], [2.402, 1.696, 3.718], [9.956, 1.94, 8.492], [4.677, 10.49, 0.3], [1.962, 0.485, 9.899], [7.022, 9.73, 3.049], [7.775, 8.182, 5.444], [8.857, 2.684, 0.673], [5.417, 9.902, 5.725], [10.331, 3.349, 3.261], [0.747, 2.978, 5.834], [9.451, 8.179, 3.115], [5.961, 6.838, 2.601], [5.574, 3.733, 6.25], [8.484, 5.562, 4.158], [2.039, 5.498, 0.742], [9.442, 4.992, 7.075]]}}, "run_times": ["melt and quench on the learned potential PET-MAD-S 1.6 (with VASP's single points, to correct its pressure), 6 runs (99 to 101 atoms): 2,771 to 4,846 s each on 4 vCPUs (Intel Xeon).", "r²SCAN+rVV10 relaxation in VASP, 6 runs (99 to 101 atoms): 236 to 537 s each on 16 vCPUs (AMD EPYC, Intel Xeon).", "r²SCAN response to a field in VASP, 4 runs (99 to 101 atoms): 1,617 to 1,818 s each on 16 vCPUs (AMD EPYC, Intel Xeon).", "r²SCAN+rVV10 force constants in VASP, 4 runs (99 to 101 atoms): 341 to 1,579 s each on 16 vCPUs (AMD EPYC, Intel Xeon).", "r²SCAN+rVV10 elastic constants in VASP, 6 runs (99 to 101 atoms): 540 to 932 s each on 16 vCPUs (AMD EPYC, Intel Xeon).", "HSE06 levels in VASP, 4 runs (99 to 101 atoms): 170 to 197 s each on 16 vCPUs (AMD EPYC, Intel Xeon).", "r²SCAN optical spectrum in VASP, 4 runs (99 to 101 atoms): 353 to 782 s each on 16 vCPUs (AMD EPYC, Intel Xeon)."]}